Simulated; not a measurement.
{"formula": "BaO", "space_group": "Fm-3m", "property": "the optical frequencies, with the atoms that move in each", "method": {"name": "lattice dynamics at Γ, starting from the crystal as relaxed in revTPSS", "program": "VASP 6.6.1", "run_in": "revTPSS", "as_run": ["VASP calculated the vibrations at Γ from displacements in revTPSS, for the relaxed crystal."], "in_general": "The harmonic frequencies at the zone centre of the primitive cell are calculated in the ground state's own method and magnetic order, for a metal or an insulator. They leave out the longitudinal shift, anharmonicity and the rest of the zone, so they can't show that a crystal is stable. Against 15 or more crystals' measurements, r²SCAN's and HSE06's highest frequency was typically 2 or 3% off, more if soft. Our DFT code gives the force constants, or VASP the forces on displaced atoms, from which our own scripts take them. The scripts impose the crystal's symmetry and the acoustic sum rule, and find the modes."}, "notes": ["VASP calculated the vibrations at Γ from displacements in revTPSS, for the relaxed crystal."], "values": {"lowest_optical_vibration_at_Γ_in_cm⁻¹": 91, "highest_vibration_at_Γ_without_the_longitudinal_shift_in_cm⁻¹": 91}, "structure": {"cell": {"a": 5.542}, "sites": [["Ba", "4a", 0, 0, 0], ["O", "4b", 0.5, 0.5, 0.5]], "relaxed_in": "revTPSS", "starting_structure": "a measured one from the Crystallography Open Database"}, "notes_on_the_results": {"notes": ["Optical vibrations at Γ in cm⁻¹: 91 (×3). Its kinetic energy is 90% O and 10% Ba. In a polar crystal these are the transverse frequencies.", "Each element's frequency in cm⁻¹, if one of its atoms moved in every primitive cell, all in step, with the other atoms held, as a root mean square over sites and directions: Ba 30 and O 86. That leaves out the forces between an atom and its own copies, the nearest 3.9 Å away, so an atom that moved alone could be far faster. The root mean square of all the frequencies at Γ, with the three acoustic ones as zero, is 65 cm⁻¹."]}, "run_times": {"this_calculation": ["VASP, revTPSS forces in one displaced cell for Γ phonons, 2 runs (2 atoms, 7×7×7 k-mesh): 47 to 48 s each on 16 vCPUs (AMD EPYC)."]}}